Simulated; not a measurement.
{"formula": "Sr6N3Br2F", "space_group": "P-3m1", "property": "electric field gradients and quadrupole couplings", "method": {"name": "r²SCAN", "program": "dft", "known_error": "In our tests on 74 crystals, 83 quadrupole couplings of various elements lay typically 10% from the measured ones, and within 25% four times in five, though small ones can be far off."}, "notes": ["The gradients are for atoms at rest. Vzz is the tensor's principal value of largest size. A coupling is the size of eQVzz/h, for the isotope's tabulated quadrupole moment Q (Stone, IAEA, INDC(NDS)-0833, 2021). A site's number counts its element's sites in the structure's order.", "The remaining notes are on the crystal's structure and ground state.", "The gap in r²SCAN is typically 20 to 30% too narrow, by our tests."], "structure": {"cell": {"a": 3.881, "c": 20.74}, "sites": [["Sr", "2c", 0, 0, 0.2913], ["Sr", "2d", "1/3", "2/3", 0.0647], ["Sr", "2d", "1/3", "2/3", 0.5793], ["N", "1a", 0, 0, 0], ["N", "2d", "1/3", "2/3", 0.3559], ["Br", "2d", "1/3", "2/3", 0.822], ["F", "1b", 0, 0, 0.5]], "relaxed_in": "r²SCAN", "starting_structure": "a calculated one, made by putting other elements into a structure from the Materials Project or the Crystallography Open Database and relaxing it with the learned potential PET-OMat"}, "values": {"sites": {"Sr1": {"Vzz_1e21_V_per_m2": 2.63, "asymmetry": 0.0, "isotope": "87Sr", "quadrupole_coupling_size_MHz": 19.4, "highest_NQR_line_MHz": 3.24}, "Sr2": {"Vzz_1e21_V_per_m2": 2.53, "asymmetry": 0.0, "isotope": "87Sr", "quadrupole_coupling_size_MHz": 18.6, "highest_NQR_line_MHz": 3.11}, "Sr3": {"Vzz_1e21_V_per_m2": 6.44, "asymmetry": 0.0, "isotope": "87Sr", "quadrupole_coupling_size_MHz": 47.5, "highest_NQR_line_MHz": 7.92}, "N1": {"Vzz_1e21_V_per_m2": 1.14, "asymmetry": 0.0, "isotope": "14N", "quadrupole_coupling_size_MHz": 0.564, "highest_NQR_line_MHz": 0.423}, "N2": {"Vzz_1e21_V_per_m2": 1.17, "asymmetry": 0.0, "isotope": "14N", "quadrupole_coupling_size_MHz": 0.577, "highest_NQR_line_MHz": 0.432}, "Br": {"Vzz_1e21_V_per_m2": 7.93, "asymmetry": 0.0, "Vzz_axis": "along c", "isotope": "79Br", "quadrupole_coupling_size_MHz": 59.2, "highest_NQR_line_MHz": 29.6}, "F": {"Vzz_1e21_V_per_m2": -1.31, "asymmetry": 0.0}}}, "ground_state": {"method": "r²SCAN", "program": "dft", "energy_above_hull_meV_per_atom": 6, "magnetic_order": "none"}, "notes_on_the_results": {"notes": ["By Löwdin's projections, Br's p orbital along the axis of Vzz holds 1.75 electrons, and the two across it 1.81 each on average. These counts move charge from anions to cations, so they compare only between sites with like neighbours, and to about 0.03 electron. In our tests an imbalance of under 0.2 electron followed the gradient poorly."]}, "run_times": {"this_property": ["r²SCAN single point with electric field gradients (12 atoms, 200 k-points): 23 s on 4 vCPUs (Intel Xeon).", "r²SCAN single point (12 atoms, 200 k-points): 28 s on 4 vCPUs (Intel Xeon).", "Together these used 3.4 vCPU-minutes."]}}